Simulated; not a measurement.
{"property": "XPS core-level shifts at a defect", "host": "Hf₀.₅Zr₀.₅O₂ in hafnia's polar orthorhombic form, with Hf and Zr in alternate (001) planes", "formula": "HfZrO4", "space_group": "Pc", "defect": "N on a site of O next to Ti on a site of Hf", "symbol": "N_O–Ti_Hf(-1)", "charge": -1, "series": ["Core-level shifts of N in Hf₀.₅Zr₀.₅O₂ in hafnia's polar orthorhombic form, with Hf and Zr in alternate (001) planes", "Core-level shifts of Ti in Hf₀.₅Zr₀.₅O₂ in hafnia's polar orthorhombic form, with Hf and Zr in alternate (001) planes", "Core-level shifts of the host's atoms around a guest on a site of O next to Ti on a site of Hf in Hf₀.₅Zr₀.₅O₂ in hafnia's polar orthorhombic form, with Hf and Zr in alternate (001) planes"], "method": "Every value is calculated by DFT, and not measured, in the plane-wave PAW program VASP 6.6.1. The cell has 144 sites, on a lattice from r²SCAN in our DFT code, with one mean-value k-point, a cutoff of 410 eV and the PAW files Hf_sv_GW, N, O, Ti_sv and Zr_sv. The start is the lowest state of this charge in an earlier search of many sites, shapes and spins, in r²SCAN and HSE06. Its relaxation is in the meta-GGA r²SCAN, as a closed shell. That state's bonds, charges and core levels are used to choose at most three atoms, within 5.5 Å of the defect. On that structure, r²SCAN, the screened hybrid HSE06 and the GGA PBEsol give each one's binding energy as the difference of two total energies (ΔSCF), without and with a whole core hole. Its electron leaves the cell, the valence electrons relax, and the atoms and the other core electrons are held. The hole has no spin, and there is no spin–orbit coupling. Such an energy holds a constant of the PAW file, so only its shift is given, from a reference in the same supercell. Our own code aligns each cell with the perfect one by its far atoms' core levels, and takes out the potential of a charged defect's images, as Kumagai and Oba's point charges (Phys. Rev. B 89, 195205) in the crystal's calculated static permittivity. Bader charges are from critic2, with the smooth valence density summed in the whole density's basins, so they can differ from all-electron ones. The warm-ups start from neutral atoms' density, which in a charged cell draws a harmless warning from VASP's mixer (BRMIX).", "definitions": "A positive shift is to a higher binding energy. It's that between two peaks of one sample, with one Fermi level, in the limit of few defects. A defect that moves the Fermi level also moves all the peaks together, which isn't counted. A charged defect's own potential is counted, with no screening by free carriers or by a nearby defect of the other sign. The initial-state part is from the Kohn–Sham core level in the ground state, and the screening part is the rest, which is negative where the electrons screen the hole better than at the reference. The final state is the one that an SCF with a closed shell reached, and there are no satellites, widths or intensities. Few atoms lie beside a dilute defect, so a shift doesn't show that its peak could be seen. A small v is a vacancy.", "lab_check": "This method missed its lab check, whose mark was a mean miss of 25%. On 36 shifts of a host's atom with one or two known bonds changed, r²SCAN's mean miss was 0.63 eV, or 56% of the measured shifts' mean size (59% in HSE06 and 52% in PBEsol). Of the 34 that were measured at 0.3 eV or more, it gave 33 the right sign and 1 almost no shift, but it gave the smaller shift of Si–H in silicon the wrong sign. All are lines of O, C, Si, Ge or As, so no metal's line was checked, and none was measured at a lone defect in a bulk crystal. They are of the same bond at a surface, at an interface or in a film, where its strain, screening and charge differ. Our shift was too large in 13 of the 14 where our defect was charged (mostly O–H), and too small in 15 of the 22 where it was neutral. On 6 shifts between two forms of a guest, mostly in heavily doped or implanted samples, r²SCAN's mean miss was 2.55 eV (89%), with every sign right. Most of that miss is from two shifts in SiO₂ between forms of opposite charge, which it made about 2.5 times too large.", "known_error": "In our tests in r²SCAN, a cell about twice as large moved 35 shifts at 16 charged defects by a mean 0.02 eV (1.5% of their mean size) and at most 0.08, and 12 shifts at 6 neutral ones by a mean 0.04 eV (6%) and at most 0.15, at a deep defect in silicon. A cutoff of 600 eV with harder PAW files for the light elements moved 20 shifts by a mean 0.01 eV (0.7%). Like atoms' core levels in the perfect cells differ by up to 0.04 eV, and mostly by under 0.01, so a shift of under 0.1 eV means little. Searching 61 defects again, with three times the random moves, found a lower state at 7 of their 183 stable charges (4%).", "notes": ["In our tests on a few gas molecules, this PAW file for Hf, with its frozen core, made Hf 4f shifts from the HfO₂ molecule's line about 0.3 eV (19%) larger than all-electron ΔSCF's in PySCF."], "lines": [{"line": "N 1s", "atom": "N1", "which": "the defect's own N", "neighbours_in_r²SCAN": "1 Ti at 1.90 Å, 2 Zr at 2.15 to 2.26 Å and 1 Hf at 2.23 Å", "Bader_charge_in_r²SCAN_e": -1.54, "against": "the line of N_O(-1) in the same crystal", "shift_eV": {"r²SCAN": 0.28, "HSE06": 0.31, "PBEsol": 0.27}, "agreement_between_methods": "The three methods agree on the sign. They span 0.04 eV, or 14% of their mean size.", "parts_in_r²SCAN_eV": {"initial_state": 0.46, "screening": -0.18}, "alignment_and_images_included_in_r²SCAN_eV": -0.04, "reference_sites_in_r²SCAN": [{"neighbours": "2 Hf at 2.09 to 2.18 Å, 2 Zr at 2.10 to 2.17 Å and 4 O at 2.57 to 2.69 Å", "Bader_charge_e": -1.66}]}, {"line": "Ti 2p", "atom": "Ti2", "which": "the defect's own Ti", "neighbours_in_r²SCAN": "1 N at 1.90 Å and 6 O at 1.95 to 2.36 Å", "Bader_charge_in_r²SCAN_e": 2.25, "against": "the line of Ti_Hf(0) in the same crystal", "shift_eV": {"r²SCAN": -0.85, "HSE06": -0.97, "PBEsol": -0.78}, "agreement_between_methods": "The three methods agree on the sign. They span 0.19 eV, or 22% of their mean size.", "parts_in_r²SCAN_eV": {"initial_state": -0.79, "screening": -0.06}, "alignment_and_images_included_in_r²SCAN_eV": -0.13, "reference_sites_in_r²SCAN": [{"neighbours": "7 O at 1.87 to 2.41 Å", "Bader_charge_e": 2.32}]}, {"line": "Hf 4f", "atom": "Hf8", "which": "the Hf whose bonds the defect changes most, or one of several such, which is on or near a site of its own, 2.2 Å from the nearest part of the defect", "neighbours_in_r²SCAN": "6 O at 2.08 to 2.27 Å and 1 N at 2.23 Å", "Bader_charge_in_r²SCAN_e": 2.62, "against": "the line of Hf in the perfect crystal", "shift_eV": {"r²SCAN": -0.44, "HSE06": -0.46, "PBEsol": -0.41}, "agreement_between_methods": "The three methods agree on the sign. They span 0.05 eV, or 11% of their mean size.", "parts_in_r²SCAN_eV": {"initial_state": -0.36, "screening": -0.08}, "alignment_and_images_included_in_r²SCAN_eV": -0.16, "reference_sites_in_r²SCAN": [{"neighbours": "7 O at 2.04 to 2.25 Å", "Bader_charge_e": 2.66}]}], "structure_in_r²SCAN": {"shape": "One N lies on a 4-fold site of O, with 1 Ti at 1.90 Å, 2 Zr at 2.15 to 2.26 Å, 1 Hf at 2.23 Å and 6 O at 2.55 to 2.74 Å. One Ti lies on a 7-fold site of Hf, with 1 N at 1.90 Å and 6 O at 1.95 to 2.36 Å. Those two atoms are 1.90 Å apart. The site of O that holds N is of kind 1 of 4, which has 2 Hf at 2.12 to 2.24 Å and 2 Zr at 2.15 to 2.26 Å in the perfect crystal.", "largest_force_eV_per_Å": 0.03, "triplet_above_the_closed_shell_at_this_structure_and_k_point_eV": 3.36, "nearest_and_most_shifted_atoms": {"columns": "atom, x, y and z (Å from the defect's middle), Bader charge (e), and initial-state shift (eV; Hf 4f, N 1s, O 1s, Ti 2p and Zr 3d) from its own site in the perfect crystal, or for one of the defect's own atoms from its reference", "rows": ["N1 -0.640 -0.440 0.545 -1.54 +0.46", "Ti2 0.641 0.441 -0.545 +2.25 -0.79", "O3 -0.178 2.040 -1.299 -1.28 -0.02", "O4 1.224 1.479 1.123 -1.28 -0.09", "O5 1.681 -0.840 -1.845 -1.32 -0.18", "Zr6 0.364 -1.827 1.847 +2.61 -0.44", "O7 1.977 -0.861 0.626 -1.31 -0.14", "Hf8 -1.906 -1.831 -0.649 +2.62 -0.36", "Zr9 -2.236 0.462 1.862 +2.63 -0.29", "O10 2.438 1.521 -1.388 -1.30 -0.36", "O11 -0.929 -0.563 -1.988 -1.31 -0.34", "O12 -1.414 -2.867 1.163 -1.33 -0.16", "O13 -0.877 -0.504 3.180 -1.34 -0.10", "O14 -3.340 -0.908 0.616 -1.34 -0.16", "O15 -1.440 2.233 1.228 -1.32 -0.17", "O16 -0.223 -2.931 -1.398 -1.32 -0.19", "Hf17 3.320 3.164 -0.652 +2.65 -0.21", "Zr18 -2.259 0.475 -3.193 +2.66 -0.22", "O19 -2.827 1.491 3.739 -1.33 -0.21"]}, "references": {"N_O(-1)": "One N lies on a 4-fold site of O, with 2 Hf at 2.09 to 2.18 Å, 2 Zr at 2.10 to 2.17 Å and 4 O at 2.57 to 2.69 Å. The site of O that holds N is of kind 1 of 4, which has 2 Hf at 2.12 to 2.24 Å and 2 Zr at 2.15 to 2.26 Å in the perfect crystal.", "Ti_Hf(0)": "One Ti lies on a 7-fold site of Hf, with 7 O at 1.87 to 2.41 Å."}, "primitive_cell_Å": ["0.0000 5.0511 0.0000", "-0.0077 0.0000 5.0781", "5.2654 0.0000 -0.0080"], "supercell_matrix": [[-2, 1, -1], [1, -2, -1], [-1, -2, 1]], "nearest_image_Å": 12.5}, "run_times": ["r²SCAN relaxation in VASP, with core levels and a triplet's single point, 3 runs (144 atoms): 1,295 to 2,182 s each on 16 vCPUs (AMD EPYC, Intel Xeon).", "r²SCAN relaxation of the perfect cell in VASP, with core levels (144 atoms): 748 s on 16 vCPUs (AMD EPYC).", "r²SCAN single point in VASP, and its Bader charges in critic2, 4 runs (144 atoms): 243 to 325 s each on 16 vCPUs (AMD EPYC, Intel Xeon).", "r²SCAN single points without a core hole and with each, in VASP, from a semilocal warm-up, 5 runs (144 atoms): 438 to 1,089 s each on 16 vCPUs (AMD EPYC, Intel Xeon).", "HSE06 single point without a core hole, in VASP, from a semilocal warm-up, 4 runs (144 atoms): 1,276 to 1,858 s each on 16 vCPUs (AMD EPYC).", "HSE06 single point with a core hole, in VASP, from a semilocal warm-up, 10 runs (144 atoms): 953 to 10,528 s each on 16 vCPUs (AMD EPYC, Intel Xeon).", "PBEsol single points without a core hole and with each, in VASP, from a semilocal warm-up, 5 runs (144 atoms): 208 to 691 s each on 16 vCPUs (AMD EPYC).", "PBEsol single point without a core hole, in VASP, from a semilocal warm-up (144 atoms): 122 s on 16 vCPUs (AMD EPYC)."]}